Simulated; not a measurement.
{"formula": "LiBa4Ta3O12", "space_group": "P6_3mc", "property": "the electronic and static permittivities, Born charges and optical vibrations at Γ", "method": {"name": "the dielectric response, starting from the crystal as relaxed in r²SCAN", "program": "our DFT code", "run_in": "r²SCAN", "as_run": ["Our DFT code calculated the response to a field and the vibrations at Γ by perturbation theory in r²SCAN, for the relaxed crystal."], "by_quantity": ["birefringence: r²SCAN, of the electrons alone, at long wavelengths; in size", "refractive index: r²SCAN, of the electrons alone, at long wavelengths"], "in_general": "Perturbation theory gives the electronic permittivity and, except in most magnets, the Born charges. Where it can't take the ground state's functional, another stands in. Harmonic vibrations give the ions' part. Against measurements, r²SCAN's electronic permittivity was typically 5% off (HSE06's 2%), at worst 31% high or 66% low, and the top frequency 3%. Across 120 crystals, r²SCAN's static permittivity was typically 4% off below 20, and 21% above. Our DFT code gives the electrons' response and force constants. A repeat uses VASP. Our own scripts take slopes where runs give only forces or Berry phases, impose symmetry and sum rules, find the modes, and apply Gonze and Lee's formulas."}, "notes": ["Our DFT code calculated the response to a field and the vibrations at Γ by perturbation theory in r²SCAN, for the relaxed crystal."], "values": {"electronic_permittivity": 4.33, "static_permittivity": 36.8, "refractive_index": 2.08, "birefringence": 0.063, "lowest_optical_vibration_at_Γ_in_cm⁻¹": 35, "highest_vibration_at_Γ_without_the_longitudinal_shift_in_cm⁻¹": 846, "highest_vibration_at_Γ_with_the_longitudinal_shift_in_cm⁻¹": 846}, "structure": {"cell": {"a": 5.798, "c": 19.141}, "sites": [["Li", "2a", 0, 0, 0.0238], ["Ba", "2a", 0, 0, 0.1862], ["Ba", "2b", "1/3", "2/3", 0.0444], ["Ba", "2b", "1/3", "2/3", 0.4418], ["Ba", "2b", "1/3", "2/3", 0.8199], ["Ta", "2a", 0, 0, 0.3797], ["Ta", "2b", "1/3", "2/3", 0.25], ["Ta", "2b", "1/3", "2/3", 0.6234], ["O", "6c", 0.1693, 0.8307, 0.3105], ["O", "6c", 0.1735, 0.8265, 0.5714], ["O", "6c", 0.159, 0.841, 0.9317], ["O", "6c", 0.4988, 0.5012, 0.1927]], "relaxed_in": "r²SCAN", "starting_structure": "a measured one from the Crystallography Open Database"}, "notes_on_the_results": {"notes": ["Electronic permittivity ε∞, with the ions held: 4.42 in the plane of a and b and 4.15 along c, with a mean of 4.33. Well below the gap and above the vibrations, the mean gives a refractive index of 2.080, and the birefringence is 0.063, with the lower index for a field along c.", "Born charges in e, as means over directions, with their range over an element's sites: Li +1.27, Ba +2.69 to +3.04, Ta +6.15 to +7.17, O −2.88 to −2.43.", "Static permittivity, with the ions free and the cell held: 42.6 in the plane of a and b and 25.3 along c, with a mean of 36.8. Of the 32.5 that the ions add to the mean, 11.9 comes from the vibration at 183 cm⁻¹ (kinetic energy 73% O and 25% Ta), 5.66 from that at 131 cm⁻¹ (65% Ba, 18% O and 16% Ta) and 4.11 from that at 83 cm⁻¹ (81% Ba). The polar vibrations' mean frequency, weighted by what each adds and taken over inverse squares, is 135 cm⁻¹.", "Optical vibrations at Γ, without the longitudinal shift, run from 35 to 846 cm⁻¹, and number 117. The lowest one's kinetic energy is 50% Ta, 34% Ba and 16% O, and the highest one's 99% O. With the field that a long polar wave brings, the polar vibrations reach 844 cm⁻¹ at most, so the highest frequency is still the 846 of one that isn't polar."]}, "run_times": {"this_calculation": ["Our DFT code, r²SCAN DFPT Γ-point phonons, permittivity and Born charges with their ground state (40 atoms, 32 k-points, further k-points of its own for the field's response): 7.2 min on 16 vCPUs (Intel Xeon)."]}}